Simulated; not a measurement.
{"formula": "Sb(HF2)F4", "space_group": "C2/m", "property": "Bader charges", "method": {"name": "r²SCAN+rVV10, with Bader's analysis of the density", "program": "our DFT code", "known_error": "In our tests on over 100 crystals, our DFT code's and VASP's mean charges of an element differed by 0.01 e in the median, and by about 0.3 e at most, in perchlorates, where our DFT code's match a calculation with all the electrons."}, "notes": ["A Bader charge is not an oxidation state: in a salt it's usually smaller, and in an alloy it also counts how the atoms share the space.", "Our own script averages the atoms' charges, and gives any maximum of the density on a bond between two like atoms of a non-metal or metalloid to those atoms.", "The values leave out spin–orbit coupling.", "The remaining notes are on the crystal's structure and ground state.", "The gap of a halide in r²SCAN+rVV10 is typically 25 to 35% too narrow, by our tests."], "structure": {"cell": {"a": 5.09, "b": 8.345, "c": 5.275, "beta": 114.62}, "sites": [["Sb", "2a", 0, 0, 0], ["H", "2d", 0, 0.5, 0.5], ["F", "4i", 0.4188, 0, 0.2628], ["F", "8j", 0.0671, 0.156, 0.7818]], "relaxed_in": "r²SCAN+rVV10", "starting_structure": "a calculated one from the Alexandria database"}, "values": {"mean_charges_e": {"Sb": 3.39, "H": 0.76, "F": -0.69}, "mean_basin_volumes_Å3": {"Sb": 8.3, "H": 0.9, "F": 15.4}}, "ground_state": {"method": "r²SCAN+rVV10", "program": "our DFT code", "energy_above_hull_meV_per_atom": 9, "magnetic_order": "none"}, "run_times": {"this_property": ["Our DFT code, r²SCAN+rVV10 single point with Bader charges (8 atoms, 360 k-points): 26 s on 4 vCPUs (Intel Xeon)."]}}